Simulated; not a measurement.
{"step": "Co(CH2CHCH)(CO)3* → Co(CO)3* + CH2CHCH*", "face": "CoAl(110)", "about": "Part of a network of reactions for the thermal atomic layer deposition of CoAl on itself. The slab was cut from the crystal at rev-vdW-DF2's lattice (a = 2.839 Å), and is 6.2 Å thick, with its lowest 50% of atoms held and Al and Co outermost. It's the face that NiAl and RhAl have lowest in rev-vdW-DF2, and its surface energy is 5% above that of CoAl's own lowest, (210), at the middle of the film's range of chemical potentials. In rev-vdW-DF2's tests of this slab with Cl, CO and an adatom, a finer k-mesh than the energies' moved an energy of adsorption by up to 0.02 eV (0.8%), a wider cell (where the site was the same) by 0.006 eV (0.3%), and more held layers by 0.04 eV (1.9%), where the percentages are of those energies' mean size. The clean slab has no moment in rev-vdW-DF2, but r²SCAN+rVV10 has a magnetic state that is 41 meV an atom lower, which isn't used.", "method": "Plane-wave PAW DFT in our DFT code. rev-vdW-DF2 made the structures and vibrations, from starts that learned potentials proposed, and r²SCAN+rVV10, optB88-vdW and RPBE are single points on those structures. optB88-vdW is close kin to rev-vdW-DF2, so their agreement shows little, and RPBE has no dispersion, so it binds large fragments too weakly. A star marks what is adsorbed. Each fragment is alone in its cell on a clean face, where a film that grows is crowded and rough. Energies are electronic, with no zero-point energy unless they say so. The slab is Al56Co56, with its lowest 56 atoms held, in a cell of 1.60 nm² by 25 Å, with a dipole correction. Its k-mesh is 2×2 shifted for structures and 2×2 shifted for energies, which are extrapolated from a Gaussian smearing of 0.2 eV. Each energy had a search for lower electronic states. rev-vdW-DF2's also tested for a magnet, and the other methods have spin only where it found one. Wavenumbers are with the slab held still, so by the reduced mass the stretch of a bond to one of its atoms is too low, by up to about half where that atom is much the lighter. Reactants and products are each at their lowest found, and apart, from runs that aren't among those timed here. Atoms count as bonded within 1.22 times the sum of their covalent radii plus 0.1 Å, and hollows of different stacking aren't told apart.", "search": "The learned potential PET-MAD began 32 scans, and refined the lowest, which it also tried at 24 other places. Another learned potential climbed from 32 copies of the lowest tops. DFT tried 3 of the lowest paths, and a lower one may exist. Moves between sites and conformers are taken to be faster than the step. One calculator jumped between all these structures, which is the likely cause of any warning on its trajectory's energy.", "known_errors": ["Against 15 barriers of small molecules on Ru, Rh, Ir and NiAl, derived from measurements (three are those of functionals that match molecular beams, one of them RPBE), the mean absolute error was 0.41 eV (46% of the mean size) in rev-vdW-DF2, 0.50 (55%) in r²SCAN+rVV10, 0.35 (39%) in optB88-vdW and 0.16 (18%) in RPBE. On average rev-vdW-DF2 put the 7 from the gas 0.56 eV (77%) too low, the 5 splittings on the surface 0.29 eV (31%) too low and the 3 recombinations 0.28 eV (22%) too high. In rev-vdW-DF2, 29 differences between them of over 0.2 eV (0.87 on average) were 58% off, and 86% had the right sign. So rev-vdW-DF2 missed our pass mark (0.2 eV and 25%, with differences under 50% off and 85% right in sign). RPBE met it. Trends between faces are barely tested. No measured case had a halogen, a precursor or a large ligand, or was on Mo or a silicide.", "In all 26 whole reactions that were checked against tabulated enthalpies (of metal halides, carbonyls and RuO₄), all four methods put the way from the gaseous precursor to the film too far uphill, by a mean 1.6 to 1.9 eV a molecule (47% to 57% of the mean size). Their spread doesn't show this error, and how it's shared among the steps is unknown.", "A random 162 steps were searched again on PET-MAD alone, about three times as hard and from another seed. In rev-vdW-DF2 its top was over 0.1 eV lower (about 14% of a typical barrier) in 24, and that much higher in 11. Only 10 of the lower ones were converged saddles that lead to the products, and those were at most 0.5 eV lower.", "As a test of the program alone, VASP made r²SCAN+rVV10 single points on the same structures for 1099 steps of smaller fragments without spin. Its barriers differed from our DFT code's by a mean 0.004 eV (0.6% of their mean size), and by at most 0.03."], "outcome": "The top is a saddle that was converged on DFT's forces, with a negative curvature along its mode. DFT relaxations from its two sides gave the structures before and after it. Those could stop at 0.05 eV/Å, so either may be a shelf and no true minimum.", "top_above_the_reactants_eV": {"rev-vdW-DF2": 0.03, "r²SCAN+rVV10": 0.03, "optB88-vdW": 0.04, "RPBE": 0.04, "range": "0.01 eV, of values near zero (0.01 eV without RPBE)"}, "reaction_energy_eV": {"rev-vdW-DF2": -0.07, "r²SCAN+rVV10": -0.06, "optB88-vdW": -0.04, "RPBE": -0.04, "range": "0.03 eV, of values near zero (0.03 eV without RPBE)", "signs": "agree"}, "rates": {"about": "By transition-state theory, at kT/h over the highest in free energy of the top and the two sides, with no tunnelling, diffusion or count of equivalent paths. Where two fragments meet, a constant is per site, and is to be multiplied by both coverages. The adsorbate's atoms vibrate harmonically on a rigid slab, with imaginary modes and those under 50 cm⁻¹ raised to that, which understates the entropy of what is loosely bound.", "°C": [200, 300, 400], "forward": {"rev-vdW-DF2_zero_point_change_to_the_top_eV": -0.01, "rev-vdW-DF2_prefactor_over_the_top_at_300_°C_per_s": "2.8e+12", "log10_rate_constant_per_s": {"rev-vdW-DF2": [12.2, 12.3, 12.3], "r²SCAN+rVV10": [12.2, 12.3, 12.3], "optB88-vdW": [12.1, 12.2, 12.2], "RPBE": [12.1, 12.2, 12.2], "range": [0.1, 0.1, 0.1], "range_without_RPBE": [0.1, 0.1, 0.1]}}, "backward": {"rev-vdW-DF2_zero_point_change_to_the_top_eV": -0.04, "rev-vdW-DF2_prefactor_over_the_top_at_300_°C_per_s": "2.5e+12", "log10_rate_constant_per_s": {"rev-vdW-DF2": [11.6, 11.8, 11.9], "r²SCAN+rVV10": [11.7, 11.9, 11.9], "optB88-vdW": [11.9, 12.0, 12.0], "RPBE": [11.9, 12.0, 12.1], "range": [0.3, 0.2, 0.2], "range_without_RPBE": [0.3, 0.2, 0.1]}}}, "in_rev-vdW-DF2": {"apart": {"Co(CH2CHCH)(CO)3*": "Co to 1 Al and 2 Co; C to 1 Al and 2 Co; C to 1 Co (×3); C to 1 Al and 1 Co", "Co(CO)3*": "Co to 1 Al and 2 Co; C to 1 Co (×2)", "CH2CHCH*": "C to 1 Al and 2 Co; C to 1 Co (×2)"}, "along_the_path": {"before": {"eV_against_the_top_on_the_structures_mesh": -0.03, "parting_Co1–C2_Å": 2.26, "bonded": "Co to 1 Al and 2 Co; C to 1 Al and 2 Co; C to 1 Co (×3); C to 1 Al and 1 Co"}, "top": {"eV_against_the_top_on_the_structures_mesh": 0.0, "parting_Co1–C2_Å": 2.69, "bonded": "Co to 1 Al and 2 Co; C to 1 Al and 2 Co; C to 1 Co (×3); C to 1 Al and 1 Co"}, "after": {"eV_against_the_top_on_the_structures_mesh": -0.11, "parting_Co1–C2_Å": 3.4, "bonded": "Co to 2 Al and 2 Co; C to 1 Al and 2 Co; H to 1 Co; C to 1 Co (×3); C to 1 Al and 1 Co"}}, "at_the_top": {"bonds_to_the_slab_Å": {"Co1–Al(s)": [2.4], "Co1–Co(s)": [2.47, 2.48], "C2–Al(s)": [2.02], "C2–Co(s)": [2.1, 2.19], "C4–Co(s)": [1.99], "C6–Co(s)": [2.12], "C6–Al(s)": [2.38], "C9–Co(s)": [1.88], "C11–Co(s)": [1.87]}, "own_bonds_Å": {"C2–H3": 1.15, "C2–C4": 1.43, "C4–C6": 1.45, "Co1–C9": 1.91, "C9–O10": 1.19, "Co1–C11": 1.9, "C11–O12": 1.19, "Co1–C13": 1.76, "C13–O14": 1.15}, "bader_charge_e": -1.98, "bader_charges_e": {"Co1": 0.25, "C2": -0.77, "C4": -0.09, "C6": -0.37, "C9": 0.64, "O10": -1.11, "C11": 0.63, "O12": -1.11, "C13": 0.93, "O14": -1.11}, "work_function_eV": {"clean": 5.01, "with_it": 5.24}, "d_band_centre_of_the_bonded_atoms_when_clean_eV": -0.72, "moment_of_the_cell_μB": 1.55, "largest_move_of_a_slab_atom_Å": 0.2, "wavenumbers_cm-1": "30i 45 49 55 61 108 142 178 191 215 229 245 327 349 357 399 406 407 422 431 439 457 525 533 540 741 757 856 961 989 1030 1151 1188 1334 1385 1726 1745 1997 2477 2872 3007 3018", "structure_Å": "Co1 0.00 0.00 1.82; C2 1.55 -2.14 1.36; H3 2.62 -1.92 1.71; C4 1.03 -3.35 1.94; H5 1.65 -3.98 2.59; C6 -0.37 -3.65 1.76; H7 -0.74 -4.58 2.22; H8 -1.04 -2.81 2.02; C9 1.12 1.54 1.80; O10 1.63 2.24 2.62; C11 -1.85 -0.44 1.81; O12 -2.69 -0.62 2.63; C13 0.26 -0.37 3.52; O14 0.45 -0.66 4.62; Al(s) 0.75 -1.10 -0.17; Co(s) -1.60 -0.34 -0.05; Co(s) 0.85 1.37 -0.05; Co(s) 3.07 -2.06 -0.09; Co(s) 0.79 -3.68 -0.01; Al(s) -1.55 -2.79 -0.11"}}, "notes": ["Whatever has over nine atoms other than H is in a wider cell than the rest. Each energy is taken against its own cell's clean slab."], "doubts": ["Some of these results are doubtful; see the notes after them."], "notes_on_the_results": {"doubts": ["Co(CH2CHCH)(CO)3* has a moment, but r²SCAN+rVV10 would make the whole slab a magnet. So that method ran without spin, and its energy includes rev-vdW-DF2's change with spin, of -0.05 eV.", "Co(CH2CHCH)(CO)3* had the program's warning on its electronic state: unconfirmed state.", "The top has a moment, but r²SCAN+rVV10 would make the whole slab a magnet. So that method ran without spin, and its energy includes rev-vdW-DF2's change with spin, of -0.04 eV.", "The top had the program's warning on its electronic state: unconfirmed state."]}, "run_times": ["a search for a fragment's poses with the learned potential PET-MAD (126 atoms): 1,849 s on 16 vCPUs (AMD EPYC).", "a search for a step's saddles with the learned potential PET-MAD (126 atoms): 1,985 s on 16 vCPUs (AMD EPYC).", "rev-vdW-DF2 search for a saddle and its ends in our DFT code, with the learned potential PET-MAD choosing the steps, 2 runs (126 atoms): 1,367 to 7,611 s each on 16 vCPUs (AMD EPYC).", "rev-vdW-DF2 relaxation of a slab in our DFT code (112 atoms): 90 s on 16 vCPUs (AMD EPYC).", "rev-vdW-DF2 single point on a slab in our DFT code, with a search for lower electronic states, 4 runs (112 to 126 atoms): 39 to 1,788 s each on 16 vCPUs (AMD EPYC, Intel Xeon).", "r²SCAN+rVV10 single point on a slab in our DFT code, with a search for lower electronic states, 2 runs (112 to 126 atoms): 229 to 252 s each on 16 vCPUs (AMD EPYC, Intel Xeon).", "optB88-vdW single point on a slab in our DFT code, with a search for lower electronic states, 2 runs (112 to 126 atoms): 59 to 3,702 s each on 16 vCPUs (AMD EPYC).", "RPBE single point on a slab in our DFT code, with a search for lower electronic states, 2 runs (112 to 126 atoms): 37 to 8,155 s each on 16 vCPUs (AMD EPYC, Intel Xeon).", "searches for saddles and their ends with a learned potential, and not DFT (126 atoms): 33 s on one shared H100.", "rev-vdW-DF2 force constants of an adsorbate by finite differences in our DFT code, 3 runs (126 atoms): 2,093 to 2,747 s each on 16 vCPUs (Intel Xeon)."]}